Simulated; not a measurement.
{"formula": "Mg8IrSn2", "space_group": "Immm", "property": "plasma frequency and Fermi velocity", "method": {"name": "r²SCAN", "program": "The DFT code and BoltzTraP2 26.3.1", "known_error": "In our tests on 28 metals, its plasma frequencies missed the measured ones by 13% in the median and were mostly too high, most of all in the magnets Fe and FeSn, at 1.7 and 2.6 times the measured."}, "notes": ["BoltzTraP2 interpolated the bands from 1173 irreducible k-points. The sums over the Fermi surface are at 300 K, without spin–orbit coupling. The plasma frequency is Drude's, unscreened. All electrons are taken to have one mean free path λ, which isn't calculated. Correlations that make electrons heavier are left out."], "values": {"plasma_frequency_eV": 3.82, "rms_fermi_velocity_1e5_m_per_s": 6.48, "resistivity_times_mean_free_path_1e-16_ohm_m2": 23.5, "lowest_plasma_frequency_eV": 3.49, "highest_plasma_frequency_eV": 4.22, "resistivity_times_mean_free_path_along_best_axis_1e-16_ohm_m2": 20.2, "resistivity_times_mean_free_path_along_worst_axis_1e-16_ohm_m2": 26.6}, "structure": {"cell": {"a": 4.711, "b": 6.898, "c": 14.314}, "sites": [["Mg", "4g", 0, 0.2252, 0], ["Mg", "4i", 0, 0, 0.174], ["Mg", "8l", 0, 0.2428, 0.3663], ["Ir", "2b", 0, 0.5, 0.5], ["Sn", "4j", 0.5, 0, 0.3205]], "relaxed_in": "r²SCAN", "starting_structure": "a calculated one from the Alexandria database"}, "ground_state": {"method": "r²SCAN", "program": "dft", "energy_above_hull_meV_per_atom": 52, "magnetic_order": "none"}, "notes_on_the_results": {"notes": ["The plasma frequency is 4.22 eV along a, 3.70 along c and 3.49 along b, with a root mean square of 3.82. On their own k-mesh, these sums have 0.28 states per eV and atom at the Fermi level.", "The resistivity times λ is 20.2 × 10⁻¹⁶ Ω m² along a, 24.7 along c and 26.6 along b, with a harmonic mean of 23.5.", "The remaining notes are on the crystal's structure and ground state.", "The crystal's relaxation began in space group C2/m with 11 atoms in the primitive cell, and ended within 0.03 Å of the higher symmetry of space group Immm."]}, "run_times": {"this_property": ["r²SCAN single point with band energies, 7 runs (11 atoms, 192 k-points): from 8 s (bands at 65 k-points) to 32 s (bands at 1,173 k-points) on 16 vCPUs (AMD EPYC), summing to 2.1 min.", "BoltzTraP2, band interpolation and Boltzmann transport, 4 runs (11 atoms, 5 bands): from 6 s (159 irreducible k-points) to 14 s (1,173 irreducible k-points) on 4 vCPUs (AMD EPYC), summing to 35 s.", "Together these used 36 vCPU-minutes."]}}